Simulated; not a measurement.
{"formula": "KLiMgS2", "space_group": "C2/m", "property": "band gap", "method": {"name": "HSE06, without phonons or spin–orbit coupling, but for the values that name the coupling", "program": "dft", "known_error": "In our tests on crystals other than halides to which it gave 4 to 6 eV, HSE06 missed 14 measured band gaps by 0.4 eV on average, nearly always too narrow, and 28 edges of absorption by as much, either way."}, "values": {"band_gap_eV": 4.05, "gap_type": "direct", "valence_top_at": "Γ", "conduction_bottom_at": "Γ", "least_direct_gap_eV": 4.05, "band_gap_with_spin_orbit_eV": 4.03}, "structure": {"cell": {"a": 13.087, "b": 4.123, "c": 8.89, "beta": 99.12}, "sites": [["K", "4i", 0.1626, 0, 0.1583], ["Li", "4i", 0.1853, 0, 0.5553], ["Mg", "4i", 0.4441, 0, 0.3254], ["S", "4i", 0.1234, 0, 0.802], ["S", "4i", 0.3722, 0, 0.5722]], "relaxed_in": "r²SCAN", "starting_structure": "a calculated one from the Alexandria database"}, "ground_state": {"method": "r²SCAN", "program": "dft", "energy_above_hull_meV_per_atom": 5, "band_gap_eV": 3.6, "magnetic_order": "none"}, "notes_on_the_results": {"notes": ["The gap with spin–orbit coupling is HSE06's, less the 0.02 eV that the coupling takes from the gap in r²SCAN on this structure.", "The remaining notes are on the crystal's structure and ground state.", "The crystal lies 5 meV per atom above another structure of this formula, one from Alexandria in space group I-4m2."]}, "run_times": {"this_property": ["HSE06 single point with band energies (10 atoms, 30 k-points, bands at 5 k-points): 13 s on 16 vCPUs (Intel Xeon).", "r²SCAN+SOC single point with band energies (10 atoms, 48 k-points, with a search for the band edges over many further k-points): 9 s on 16 vCPUs (Intel Xeon).", "Together these used 5.9 vCPU-minutes.", "Of these, the runs added for a study of the band edges with spin–orbit coupling (methods run: r²SCAN+SOC) used 2.4 vCPU-minutes.", "A calculation may also rest on runs that weren't added for it."]}}